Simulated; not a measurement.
{"formula": "BaNb2V2O11", "space_group": "R-3m", "property": "point defect", "of": {"defect": "O vacancy", "site": ["O", "9d", 0.5, 0, 0.5]}, "method": {"name": "DD-RSH-CAM supercell at one k-point, with the atoms held where r²SCAN left them after a search in PBEsol, and corrected for its size", "program": "VASP 6.6.1, with our DFT code for the band gap and the permittivities, and pydefect 0.10.1 for the correction", "known_error": "Seven anion vacancies' levels were 0.2 eV from measured ones on average."}, "notes": ["A shallow level's depth isn't the hybrid's own, since the model takes its mass and permittivity from the study in r²SCAN.", "The remaining notes are on the crystal's structure and ground state.", "In our tests on thirteen oxides of pentavalent V, the gap in r²SCAN was from 13% narrower than the measured one to 30% wider, and more often wider."], "caution": "Some of these results are doubtful; see the notes after them.", "structure": {"cell": {"a": 5.556, "c": 28.258}, "sites": [["Ba", "3a", 0, 0, 0], ["Nb", "6c", 0, 0, 0.1306], ["V", "6c", 0, 0, 0.3982], ["O", "6c", 0, 0, 0.3402], ["O", "9d", 0.5, 0, 0.5], ["O", "18h", 0.1616, 0.8384, 0.0831]], "relaxed_in": "r²SCAN", "starting_structure": "a calculated one from the Materials Project"}, "values": {"host_band_gap_eV": 4.96, "stable_charges": [2, 1, 0], "further_charges_may_be_stable": true, "transition_levels": [{"charges": "+2/+1", "above_valence_band_eV": 4.96, "below_conduction_band_eV": 0.0, "kind": "shallow donor"}, {"charges": "+1/0", "above_valence_band_eV": 4.96, "below_conduction_band_eV": 0.0, "kind": "shallow donor"}]}, "ground_state": {"method": "r²SCAN", "program": "our DFT code", "energy_above_hull_meV_per_atom": 0, "magnetic_order": "none"}, "notes_on_the_results": {"notes": ["By its imaginary polar vibration the perfect crystal would distort at 0 K, and these numbers are for the undistorted form.", "Charges from +2 to 0 were calculated, in a supercell of 48 atoms whose images lie 9.6 Å apart. There, at one mean-value k-point, away from Γ, VASP relaxed eight defect structures with PBEsol, and then, with r²SCAN, the best at each charge that the defect held. A relaxation stops, often at its first step in the second functional, once it is predicted to gain under 4 meV more in the first or 8 meV in the second, and that gain is counted. One that runs out of steps may have up to 50 meV left. The size correction (after Kumagai and Oba) uses a static permittivity taken as 14 to over 200 by axis. In our DFT code's perturbation theory with r²SCAN a polar vibration is imaginary, at 40i cm⁻¹, so the crystal has no static permittivity of its own, and that vibration is taken as real and very soft. Of two sites it is on the one that is lowest at a charge of +2, by 1.66 eV in PBEsol. Its other charges were started only there, and on another site its levels may differ.", "VASP then ran DD-RSH-CAM on two of the defect's structures and on the perfect cell, with the atoms held. Those are the states that were stable in r²SCAN or might become so, and the hybrid hasn't tested any other charge. The valence-band top is the perfect cell's highest level, moved by r²SCAN's step from its k-point to the true top, and the gap of 5.0 eV is DD-RSH-CAM's by our DFT code. DD-RSH-CAM's share of exact exchange falls from 100% at short range to 23% at long range, which is the inverse of the crystal's electronic permittivity, and is half way between at 0.4 Å. Where a band edge is made of d levels whose shell isn't full, DD-RSH-CAM's gap can be far too wide: by 1 to 3 eV in the monoxides from MnO to NiO (Liu et al., 2020, J. Phys.: Condens. Matter 32, 015502). In our tests it is 0.7 eV too wide in TiO₂, whose shell is empty, and in LiCoO₂, whose cobalt has no moment, it is 6.5 eV where HSE06 gives 4.2.", "As the Fermi level rises through the gap, the defect's charge goes from +2 to +1, then 0. (+2/+1) is shallow: no deeper state of its electron was found, and a hydrogen-like model with a calculated band mass of 1 free-electron masses binds it by under 0.01 eV. (+1/0) is shallow: no deeper state of its electron was found, and a hydrogen-like model with a calculated band mass of 1 free-electron masses binds it by under 0.01 eV. No negative state was found to be stable in the gap.", "Counting from the valence-band top, the study from r²SCAN's energies, in HSE06's gap of 3.6 eV, has (+2/+1) shallow, under 0.01 eV from the conduction-band bottom by a hydrogen-like model; (+1/0) shallow, under 0.01 eV from the conduction-band bottom by a hydrogen-like model.", "At a charge of +2, its 2 nearest Nb (at first 1.90 Å away) move about 0.35 Å outwards.", "In DD-RSH-CAM some of the charge is in a band at a charge of +1, so that state is left out.", "At a charge of +2, DD-RSH-CAM leaves a force of 0.9 eV/Å, net of any in the perfect cell, on an atom, so that state might gain up to some tenths of an eV by relaxing.", "It didn't settle on every site, so a lower one may have been missed. No run was made at a negative charge, since the search stops where PBEsol shows no level of the defect's own for more electrons, so such a state isn't ruled out.", "These further numbers aren't settled. A state at a charge of +1 isn't counted, since some of the charge is in a band. If it is counted, then by DD-RSH-CAM's own states, at +2 and +1, (+2/+1) lies 0.30 eV below the conduction-band bottom. The energy of so spread an electron depends on the cell. At its one k-point, the perfect crystal's lowest empty level lies 0.00 eV above the conduction-band bottom, and the electron gains up to 0.45 eV by exchange with itself."]}, "run_times": {"this_property": ["Our DFT code, r²SCAN DFPT permittivity and Born charges with their ground state (16 atoms, 64 k-points, further k-points of its own for the field's response): 52 s on 4 vCPUs (Intel Xeon Platinum 8488C).", "Our DFT code, RPA@r²SCAN dielectric matrix at one q-point with its ground state (16 atoms, 4 k-points, 1,050 empty bands, 150 eV screening cutoff): 17 s on 16 vCPUs (AMD EPYC).", "Our DFT code, DD-RSH-CAM single point (16 atoms, 32 k-points): 36 s on 16 vCPUs (AMD EPYC).", "Our DFT code, r²SCAN single point (16 atoms, 32 k-points): 9 s on 4 vCPUs (AMD EPYC).", "Our DFT code, HSE06 single point (16 atoms, 32 k-points): 33 s on 16 vCPUs (AMD EPYC).", "Our DFT code, r²SCAN single point with band energies (16 atoms, 81 k-points, bands at 4 k-points): 10 s on 4 vCPUs (AMD EPYC).", "Our DFT code, r²SCAN DFPT Γ-point phonons, permittivity and Born charges with their ground state (16 atoms, 64 k-points, further k-points of its own for the field's response): 32 s on 16 vCPUs (AMD EPYC).", "pydefect, finite-size charge corrections, 9 runs: 2 to 4 s each on 4 vCPUs (AMD EPYC), summing to 25 s.", "Its runs, timed or not, include those on the perfect crystal, and the semilocal search for the defect's structures."]}}